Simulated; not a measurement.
{"formula": "GaZrSbO6", "space_group": "P4_2nm", "property": "elastic stiffness", "method": {"name": "r²SCAN, from the stresses under strains of about 1% with the atoms relaxed, at 0 K", "program": "dft", "known_error": "In our tests of r²SCAN on semiconductors and insulators without moments, the bulk modulus was typically 6% from the measured one (167 crystals), and the shear modulus 4%, mostly too high (57)."}, "notes": ["The constants are the independent ones, in Voigt's notation, with x along a and y in the plane of a and b.", "The first three moduli are a polycrystal's, as Hill's means of Reuss's and Voigt's bounds, and they give the sound speeds and the Debye temperature. The hydrostatic bulk modulus is a single crystal's, in the limit of zero pressure. The minimum conductivity is Cahill's estimate of what vibrations alone would carry in the same solid fully disordered, at high temperature, and isn't the crystal's.", "An elastically stable crystal can still have unstable vibrations.", "The values leave out spin–orbit coupling.", "The remaining notes are on the crystal's structure and ground state.", "The gap in r²SCAN is typically 20 to 30% too narrow, by our tests."], "structure": {"cell": {"a": 4.706, "c": 9.338}, "sites": [["Ga", "2a", 0, 0, 0], ["Zr", "2a", 0, 0, 0.3316], ["Sb", "2a", 0, 0, 0.6668], ["O", "4c", 0.1866, 0.1866, 0.8327], ["O", "4c", 0.1992, 0.1992, 0.5075], ["O", "4c", 0.2007, 0.2007, 0.161]], "relaxed_in": "r²SCAN", "starting_structure": "a calculated one from the Alexandria database"}, "values": {"bulk_modulus_GPa": 210, "shear_modulus_GPa": 102, "young_modulus_GPa": 263, "poisson_ratio": 0.29, "elastically_stable": true, "elastic_constants_GPa": {"C11": 270, "C12": 173, "C13": 151, "C33": 430, "C44": 99.5, "C66": 196}, "density_g_per_cm3": 6.08, "hydrostatic_bulk_modulus_GPa": 207, "bulk_modulus_bounds_GPa": [207, 213], "shear_modulus_bounds_GPa": [91.5, 112], "universal_anisotropy_index": 1.1, "bulk_over_shear_modulus": 2.07, "young_moduli_along_x_y_z_GPa": [151, 151, 326], "linear_compressibilities_along_x_y_z_per_TPa": [1.93, 1.93, 0.97], "longitudinal_sound_speed_km_per_s": 7.54, "transverse_sound_speed_km_per_s": 4.09, "mean_sound_speed_km_per_s": 4.56, "debye_temperature_K": 602, "minimum_lattice_thermal_conductivity_W_per_m_K": 1.7}, "ground_state": {"method": "r²SCAN", "program": "dft", "energy_above_hull_meV_per_atom": 49, "magnetic_order": "none"}, "run_times": {"this_property": ["r²SCAN relaxation in a fixed cell for the elastic constants, 5 runs (18 atoms, 100 k-points): from 14 s (4 steps) to 23 s (6 steps) on 16 vCPUs (AMD EPYC), summing to 88 s."]}}